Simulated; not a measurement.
{"film": "amorphous In–Ga oxide (In:Ga = 2:1)", "defect": "one H in an oxygen vacancy", "method": "Plane-wave PAW DFT in VASP 6.6.1, with the potentials In_d, Ga_d_GW, Zn, O and H, at 450 eV, in a periodic amorphous cell of about 72 metal atoms, made self-consistent at the one k-point (¼, ¼, ¼). Each run begins with a rough one in PBEsol, which in a charged cell gives a BRMIX warning, as it starts from neutral atoms. Every run is a single point at a structure that r²SCAN relaxed in our DFT code, in a cell that a learned potential had quenched. A defect's structure is a minimum from a search about one site. It needn't be the lowest there, nor its charge the stable one. The cell has one defect for about 100 O, and a uniform background cancels any charge. Its O are matched to the perfect film's by the least movement, which also names any vacant site, and a distance from the defect is from the nearest of that site and its H. r²SCAN and LAK are meta-GGAs, and HSE06 is a screened hybrid. A quadrupole coupling, as NMR sees it, is C_Q = eQV_zz/h, where V_zz is the largest principal value in size of the electric field gradient at the nucleus, with the atoms at rest and no spin. η is that tensor's asymmetry, from 0 to 1, and near 1 the sign of C_Q means little. Q is 2.85783 for ²H, −25.58 for ¹⁷O, 772 for ¹¹⁵In, 107 for ⁷¹Ga and 122 for ⁶⁷Zn, in mb (Pyykkö, Mol. Phys. 116, 1328, 2018), the last good to 8%. The cores are frozen, so their polarisation is left out. The atoms described are any H, any hydroxyl's O, the nearest metal to any H on metal and, where electrons are trapped, the nearby metal or pair of metals whose spheres gain most s electrons in r²SCAN. Beside an H, those must also match the metals that hold the electrons in our DFT code. If that leaves no O or no metal, the most changed one is added, which is that within 4 Å whose 1s level the defect moves most, up or down. In, Ga and Zn count as bonded to O within 2.65, 2.35 and 2.5 Å, and to H within 2.45, 2.2 and 2.25, and H to O within 1.3.", "film's_making": "The film is modelled by 8 cubic, periodic and stoichiometric cells of 180 atoms, with no surface and no hydrogen of their own. A learned potential cooled each from a melt, at 10 K/ps from 1,900 to 700 K, at no pressure. r²SCAN relaxed the cells to zero pressure, though a cube keeps a shear stress of about 1 GPa, and aged them: it put a vacancy (neutral, and +2) or a proton at each O, or a hydride beside each metal atom, relaxed, undid that and relaxed again, and kept any form that was over 0.04 eV lower with no O–O or metal–metal bond. A wider search can still find lower ones. A sputtered or ALD film isn't made so, and its structure may differ.", "known_errors": "Against PySCF's r²SCAN with all electrons in 11 small molecules, the gradients at In, Ga and Zn were on average 10 to 12% too small with the usual potentials, and 2 to 4% with semicore ones, which free the next s and p shells. With either they were about 4% too small at O, and 3% too large at H. In four cells of amorphous InGaZnO₄, semicore potentials raised In's by 10%, Ga's by 9% and Zn's by 4%. No value here is corrected for that. In five defects' cells with the usual potentials, a cutoff of 600 eV or four k-points moved an element's in r²SCAN by under 1% on average. No larger cell was tried, and no second code has repeated a film.", "lab_check": "Against seven measured couplings of Zn, Ga and O in crystalline oxides and hydroxides, r²SCAN's median miss was 20%, which misses our bar of 15%, LAK's 20% and HSE06's 18%. r²SCAN's were 20 to 26% too small at three Ga, 43% at the one Zn, and up to 17% too large at three O. With semicore potentials, which we tried afterwards, its median miss was 18%. We found none at In or H, or in a film.", "series": "Quadrupole couplings: single H atoms in oxygen vacancies in amorphous In–Ga oxide (In:Ga = 2:1)", "cell": {"name": "cell 5, site 160", "atoms_with_no_defect": "In48 Ga24 O108", "side_Å": 13.2, "film's_density_g/cm³": 6.44}, "charge": "+1", "hydrogen_is": "H on metal", "metals_about_the_vacant_site_in_the_perfect_film": "InGa2", "atoms_within_4_Å_of_the_defect_or_described_below,_by_their_numbers_in_this_cell,_xyz_in_Å": "the vacant site: 0.13 0.23 -0.44; H 179: 0.00 0.00 0.00; Ga 51: 1.00 -1.40 -0.42; Ga 64: -1.60 0.70 0.37; O 173: 2.13 -0.17 -1.49; In 40: 0.99 1.40 -2.61; O 165: 0.01 -2.52 0.96; O 118: -1.99 -0.36 1.86; O 158: 0.03 -2.33 -1.67; O 97: -2.68 -0.62 -0.77; O 172: -2.13 1.95 -1.00; O 114: -0.56 0.12 -3.28; O 157: -1.29 2.29 1.37; O 110: 1.98 2.63 -1.09; In 32: -1.74 -1.54 -2.45; In 41: 3.30 1.15 -0.19; In 7: -0.87 -1.93 2.77; O 152: 3.03 0.15 1.72; O 117: 2.45 -2.49 0.06; O 136: 0.71 -0.64 3.65; O 80: 1.11 2.12 3.02; Ga 57: -0.71 2.36 3.07", "nuclei": [{"nucleus": "²H of atom 179", "is": "an H on metal", "neighbours_(and_how_many_O_each_metal_has)": "Ga at 1.77 Å (4 O), Ga at 1.79 Å (4 O); nearest O at 2.60 and 2.70 Å", "C_Q_MHz": {"r²SCAN": 0.068, "LAK": 0.07, "HSE06": 0.072}, "η": {"r²SCAN": 0.09, "LAK": 0.09, "HSE06": 0.08}}, {"nucleus": "¹⁷O of atom 173", "is": "the most changed O within 4 Å", "neighbours_(and_how_many_O_each_metal_has)": "Ga at 1.98 Å (4 O), Ga at 2.16 Å (6 O), In at 2.19 Å (6 O), In at 2.24 Å (5 O)", "from_the_defect_Å": 2.29, "in_the_perfect_film": "Ga at 1.90 Å (5 O), Ga at 2.02 Å (5 O), In at 2.17 Å (6 O), In at 2.29 Å (6 O)", "moved_from_there_Å": 0.26, "in_the_perfect_film_in_r²SCAN": {"C_Q_MHz": 2.44, "η": 0.68}, "C_Q_MHz": {"r²SCAN": 1.48, "LAK": 1.42, "HSE06": 1.54}, "η": {"r²SCAN": 0.65, "LAK": 0.67, "HSE06": 0.62}}, {"nucleus": "⁷¹Ga of atom 51", "is": "the nearest metal to an H on metal", "neighbours": "O at 1.84, 1.88, 1.98 and 2.04 Å; H at 1.77 Å; nearest metal In at 3.30 Å", "from_the_defect_Å": 1.77, "in_the_perfect_film": "O at 1.87, 1.88, 1.90, 2.02 and 2.03 Å; nearest metal In at 3.27 Å", "moved_from_there_Å": 0.05, "in_the_perfect_film_in_r²SCAN": {"C_Q_MHz": -20.1, "η": 0.78}, "C_Q_MHz": {"r²SCAN": 11.7, "LAK": 11.8, "HSE06": 12.1}, "η": {"r²SCAN": 0.65, "LAK": 0.67, "HSE06": 0.65}}], "other_atoms_within_4_Å": {"columns": "the atom (and its neighbours), its distance from the defect in Å, C_Q in MHz in the perfect film in r²SCAN, the same here in r²SCAN, LAK and HSE06, and η here in r²SCAN", "rows": ["Ga 64 (4 O and 1 H, was 5 O) 1.79 16.8 25.9 25.9 27.3 0.53", "In 40 (5 O, was 6 O) 2.62 183 164 161 174 0.31", "O 165 (In3Ga) 2.70 -1.71 -1.65 -1.62 -1.67 0.53", "O 118 (InGa2) 2.75 5.18 5.39 5.07 5.62 0.40", "O 158 (InGa2, was In2Ga2) 2.84 2.29 4.08 3.87 4.24 0.15", "O 97 (In3Ga) 2.85 2.66 2.19 2.09 2.25 0.51", "O 172 (In2Ga) 2.89 3.90 3.57 3.18 3.83 0.12", "O 114 (In2Ga) 2.93 5.44 6.09 5.68 6.35 0.63", "O 157 (InGa2) 2.96 5.27 5.04 4.60 5.30 0.56", "O 110 (In2Ga) 3.10 5.33 5.20 4.76 5.49 0.86", "In 32 (6 O) 3.26 -148 -168 -166 -177 0.69", "In 41 (6 O) 3.31 143 118 116 125 0.02", "In 7 (6 O) 3.49 -199 256 254 268 0.64", "O 152 (In3Ga) 3.49 -3.48 -3.67 -3.47 -3.78 0.44", "O 117 (In2Ga2) 3.49 1.97 2.12 2.04 2.16 0.64", "O 136 (In2Ga2) 3.77 -2.62 -2.82 -2.65 -2.95 0.57", "O 80 (InGa2) 3.85 5.79 5.68 5.20 5.94 0.52", "Ga 57 (4 O) 3.94 30.9 28.8 28.8 29.7 0.59"]}, "run_times": ["r²SCAN ground state, with core levels and field gradients, in VASP, 2 runs (180 atoms): 672 to 681 s each on 16 vCPUs (AMD EPYC).", "LAK ground state, with core levels and field gradients, in VASP (180 atoms): 907 s on 16 vCPUs (AMD EPYC).", "HSE06 ground state, with core levels and field gradients, in VASP (180 atoms): 2,088 s on 16 vCPUs (Intel Xeon)."]}